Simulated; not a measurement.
{"formula": "Sc6RhO12", "space_group": "R-3", "property": "orbital make-up of the electronic states", "method": {"name": "r²SCAN, with Löwdin's projections of the states", "program": "our DFT code", "known_error": "In our tests on 61 crystals, our DFT code and VASP agreed within 0.05 eV on a centre and 1 point on a share nine times in ten, but another choice of orbitals often changes a share by 10 to 60% of itself, and typically moves a centre by 0.1 eV, or by 0.3 for an early metal's d and 0.7 for a metal's p."}, "notes": ["Our DFT code projects the states on free atoms' orbitals, made orthogonal by Löwdin's method, and our own script averages over energy, so counts and shares are approximate.", "A shell's centre is the mean energy of the middle 80% of its filled states, over all its element's atoms, and its marks are the means around their 10% and 90% points. Its count includes its share of the bonds, so a formally empty shell has one too.", "What a shell has below the lowest energy that is counted, as in the 2s bands of N, O and F, is left out, so its count can be short.", "Energies are from the valence-band top, and states are counted down to −12 eV. A shell may have gaps between its marks, so its centre is a mean and needn't be a level. Weight in a distant band can pull a mark far out, and the centre too.", "The shares of the highest filled and the lowest empty state are means over any states that are degenerate with them. Those within 0.3 eV can differ, since a flatter band nearby can outweigh that state.", "The rest of the states lies in shells that aren't named, such as most elements' outer s, or in no orbital, as between the atoms. Most metals' empty p shells aren't projected on, so their neighbours' counts and shares take in part of that weight.", "The d shell of Sc is wide enough to take in part of the neighbours' states, so its weight in the filled states can be too high.", "The remaining notes are on the crystal's structure and ground state.", "r²SCAN can choose the wrong magnetic order, or give one to a crystal that really has none."], "caution": "The crystal's structure or ground state is in some doubt; see the notes after the results.", "values": {"filled_shells": {"Sc 3d": {"electrons_per_atom": 1.2, "centre_eV": -2.48, "lower_mark_eV": -4.1, "upper_mark_eV": -0.9}, "Rh 4d": {"electrons_per_atom": 6.4, "centre_eV": -4.62, "lower_mark_eV": -5.9, "upper_mark_eV": -0.7}, "O 2p": {"electrons_per_atom": 4.9, "centre_eV": -2.06, "lower_mark_eV": -4.3, "upper_mark_eV": -0.5}}, "shares_within_0.3_eV_of_the_valence_band_top_percent": {"O 2p": 85, "Rh 4d": 10, "Sc 3d": 3, "the rest": 2}, "shares_within_0.3_eV_of_the_conduction_band_bottom_percent": {"O 2p": 49, "Rh 4d": 44, "Sc 3d": 4, "the rest": 3}, "shares_of_the_highest_filled_state_percent": {"O 2p": 91, "Rh 4d": 5, "Sc 3d": 3, "the rest": 2}, "shares_of_the_lowest_empty_state_percent": {"Rh 4d": 48, "O 2p": 43, "Sc 3d": 6, "the rest": 2}}, "structure": {"cell": {"a": 9.207, "c": 8.731}, "sites": [["Sc", "18f", 0.0357, 0.2512, 0.6404], ["Rh", "3a", 0, 0, 0], ["O", "18f", 0.026, 0.218, 0.3956], ["O", "18f", 0.029, 0.1891, 0.8816]], "relaxed_in": "r²SCAN", "starting_structure": "a calculated one from the Alexandria database"}, "ground_state": {"method": "r²SCAN", "program": "our DFT code", "energy_above_hull_meV_per_atom": 68, "magnetic_order": "antiferromagnetic"}, "notes_on_the_results": {"notes": ["The remaining notes are on the crystal's structure and ground state.", "Without a U, the gap in r²SCAN of a compound with moments on an open d shell can be several times too narrow.", "The ground state leaves out spin–orbit coupling, which is strong on Rh, and can change or remove the moments, and with them the order and any gap."]}, "run_times": {"this_property": ["Our DFT code, r²SCAN single point with density of states (38 atoms, 75 k-points, 500-point k-mesh for the density of states, spin-polarised): 3.1 min on 16 vCPUs (AMD EPYC)."]}}